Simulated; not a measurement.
{"formula": "Ga7AlAs8", "space_group": "F-43m", "property": "a dopant's or impurity's charge states, levels and formation energy", "of": {"defect": "Mo on Ga's site", "site": ["Ga", "4a", 0, 0, 0]}, "series": ["Guests on Ga's site in Ga7AlAs8 (F-43m)", "Mo on Ga's site in different crystals"], "results": {"r²SCAN": {"method": {"name": "r²SCAN supercell at one k-point, searched from several starting structures in PBEsol, corrected for its size, and set against HSE06's band edges, with the energies of the states that are stable or nearly so from a larger supercell of 128 atoms at four k-points", "program": "VASP 6.6.1 for the supercells and the alignment of the band edges, and our DFT code for the host's permittivities, gap in HSE06 and competing phases, with our own scripts for the search, the relaxations and the size correction", "known_error": "As it's run here, against 33 measured levels of 4d and 5d metals on a site (21 in Si or Ge), this method was 0.18 eV off on average, or 14% of the gap (35% at worst), and mostly too high, where guessing mid-gap is 26% off. Any that it didn't find in the gap (5) count as at its edge. That passed our mark. The tests of the method as it's run here weren't blind: the calculation, and our rules for which values count, were refined after results on those cases had been seen, though nothing was fitted to them. Formation energies were checked only for 8 interstitial 3d metals in Si, and were 0.43 eV (16%) from measured ones on average, and mostly too low.", "formation_energies": "They are VASP's, all lowered by 0.01 eV, which is our DFT code's difference from it on single points at a charge of +1, each with its own elements. That is because VASP's PAW files here are lighter."}, "values": {"host_band_gap_in_HSE06_eV": 1.48, "stable_charges": [1, 0, -1], "transition_levels": [{"charges": "+1/0", "above_valence_band_eV": 1.02, "below_conduction_band_eV": 0.47}, {"charges": "0/-1", "above_valence_band_eV": 1.11, "below_conduction_band_eV": 0.38}], "formation_energy_with_fermi_level_at_valence_band_top_eV": {"+1": 1.55, "0": 2.56, "-1": 3.67, "-2": 5.74}, "formation_energy_with_fermi_level_in_mid_gap_eV": 2.29, "growth_for_these_energies": {"favours_the_defect": "most", "chemical_potentials_from_elements_at_0_K_eV": {"Mo": -0.36, "Ga": -0.65}, "in_equilibrium_with": ["solid Mo₂As₃ from the Materials Project", "solid Mo₅As₄ from the Materials Project", "solid GaAs from the Materials Project"]}, "unpaired_electrons": {"+1": 2, "0": null, "-1": 0}}, "bader_charges": {"method": "Bader's partition of r²SCAN's density in our DFT code, on VASP's structures and spins, in units of e. They are usually much smaller than formal charges.", "by_the_cell's_charge": {"+1": {"guest": 0.94, "atom_that_it_replaces": 0.77, "nearest_neighbours": [{"element": "As", "count": 4, "mean_charge": -0.76, "in_the_perfect_crystal": -0.77}]}, "0": {"guest": 0.86, "atom_that_it_replaces": 0.77, "nearest_neighbours": [{"element": "As", "count": 4, "mean_charge": -0.79, "in_the_perfect_crystal": -0.77}]}, "−1": {"guest": 0.7, "atom_that_it_replaces": 0.77, "nearest_neighbours": [{"element": "As", "count": 4, "mean_charge": -0.76, "in_the_perfect_crystal": -0.77}]}}}, "second_code": {"method": "Our DFT code repeated the stable states in r²SCAN as single points on VASP's structures and spins, with its own PAW files and its own energies of the elements. It then searched each for a lower electronic state, with the spin free and the atoms held. The structures, the band edges, any change in a larger supercell and any hydrogen-like estimate are taken from the first calculation, so those aren't checked.", "levels_above_valence_band": {"(+1/0)": {"VASP_eV": 1.02, "dft_eV": 1.02, "difference_as_percent_of_the_gap": 0.1}, "(0/−1)": {"VASP_eV": 1.11, "dft_eV": 1.14, "difference_as_percent_of_the_gap": 2.2}}, "formation_energy_from_the_elements_in_mid_gap": {"VASP_eV": 2.59, "dft_eV": 2.58, "difference_as_percent": -0.5}, "search_by_charge": {"+1": "It found no state more than 0.05 eV lower.", "0": "It found no state more than 0.05 eV lower.", "−1": "It found no state more than 0.05 eV lower."}}}, "HSE06": {"method": {"name": "HSE06 supercell at one k-point, with the atoms relaxed from where r²SCAN left them after a search in PBEsol, and corrected for its size, with r²SCAN's changes of energy in a larger supercell of 128 atoms at four k-points", "program": "Our DFT code, after the semilocal runs in VASP 6.6.1, with our own scripts for the search, the relaxations and the size correction", "known_error": "As it's run here, against 33 measured levels of 4d and 5d metals on a site (21 in Si or Ge), this method was 0.12 eV off on average, or 10% of the gap (32% at worst), and mostly too high, where guessing mid-gap is 26% off. Any that it didn't find in the gap (6) count as at its edge. That passed our mark. The tests of the method as it's run here weren't blind: the calculation, and our rules for which values count, were refined after results on those cases had been seen, though nothing was fitted to them."}, "values": {"host_band_gap_eV": 1.48, "stable_charges": [1, 0, -1], "transition_levels": [{"charges": "+1/0", "above_valence_band_eV": 0.95, "below_conduction_band_eV": 0.53}, {"charges": "0/-1", "above_valence_band_eV": 1.19, "below_conduction_band_eV": 0.29}], "capture_of_a_carrier": {"check_of_the_relaxation_energy": {"method": "r²SCAN in VASP, on its own structures, corrected for each cell's size", "in_the_first_supercell_at_one_k_point_eV": 0.13, "in_128_atoms_with_four_k_points_eV": 0.18}, "charge_before": 0, "captures": "hole", "zero_phonon_line_eV": 0.95, "relaxation_energy_eV": 0.17, "mean_phonon_energy_meV": 22, "huang_rhys_factor": 7.6, "classical_barrier_to_nonradiative_capture_eV": 0.91, "emission_peak_if_radiative_eV": 0.78, "emission_width_at_300_K_eV": 0.23}}}, "DD-RSH-CAM": {"method": {"name": "DD-RSH-CAM supercell at one k-point, with the atoms relaxed from where r²SCAN left them after a search in PBEsol, and corrected for its size, with r²SCAN's changes of energy in a larger supercell of 128 atoms at four k-points", "program": "Our DFT code, after the semilocal runs in VASP 6.6.1, with our own scripts for the search, the relaxations and the size correction", "known_error": "As it's run here, against 31 measured levels of 4d and 5d metals on a site (21 in Si or Ge), this method was 0.17 eV off on average, or 13% of the gap (32% at worst), and mostly too high, where guessing mid-gap is 25% off. Any that it didn't find in the gap (6) count as at its edge. That passed our mark. It gave no value for 2 more. The tests of the method as it's run here weren't blind: the calculation, and our rules for which values count, were refined after results on those cases had been seen, though nothing was fitted to them."}, "values": {"host_band_gap_eV": 1.71, "stable_charges": [1, 0, -1], "transition_levels": [{"charges": "+1/0", "above_valence_band_eV": 0.97, "below_conduction_band_eV": 0.74}, {"charges": "0/-1", "above_valence_band_eV": 1.34, "below_conduction_band_eV": 0.37}], "capture_of_a_carrier": {"check_of_the_relaxation_energy": {"method": "r²SCAN in VASP, on its own structures, corrected for each cell's size", "in_the_first_supercell_at_one_k_point_eV": 0.13, "in_128_atoms_with_four_k_points_eV": 0.18}, "charge_before": 0, "captures": "hole", "zero_phonon_line_eV": 0.97, "relaxation_energy_eV": 0.19, "mean_phonon_energy_meV": 22, "huang_rhys_factor": 8.3, "classical_barrier_to_nonradiative_capture_eV": 0.83, "emission_peak_if_radiative_eV": 0.78, "emission_width_at_300_K_eV": 0.24}}}}, "formation_energy_from_the_elements_in_mid_gap": {"about": "The guest comes from its element at 0 K, and any atom that it replaces returns to its own, so no compound limits their chemical potentials. The Fermi level is in the middle of HSE06's gap, and each method has its own lowest charge there. The elements have r²SCAN's structures and magnetic orders in each method, but for weak moments and moves worth under 0.05 eV, and any change that r²SCAN found in a larger supercell is added in each. Unless it's noted otherwise, the r²SCAN and rev-vdW-DF2 values are VASP's, shifted by our DFT code's difference from it on single points in r²SCAN. The HSE06 value comes from the same code and supercells as its levels, with no dispersion forces. The rev-vdW-DF2 value comes from single points in VASP on r²SCAN's structures and spins, at each charge within 0.5 eV of the lowest in r²SCAN. HSE06's and rev-vdW-DF2's formation energies haven't been checked against measurements. HSE06's value rests on elemental Mo, and a hybrid is poorly suited to a metal with partly filled d bands.", "r²SCAN": {"program": "VASP, shifted towards our DFT code", "charge": 1, "energy_eV": 2.58}, "HSE06": {"program": "our DFT code", "charge": 1, "energy_eV": 2.71, "by_charge_with_fermi_level_at_valence_band_top_eV": {"+1": 1.97, "0": 2.92, "−1": 4.12}}, "rev-vdW-DF2": {"program": "VASP, shifted towards our DFT code", "charge": 1, "energy_eV": 2.84}, "agreement": {"on_the_sign": "they agree", "spread_eV": 0.26, "spread_as_percent_of_the_mean_size": 10}}, "explaining_quantities": {"about": "These are for the first supercell, and the charges that came out stable, except those whose energy is only an estimate. Each functional relaxes from the last one's structure, and stops once it's predicted to gain under 8 meV more (16 in r²SCAN, after its first step), so distances may be a few hundredths of an Å off its own minimum, or still the last one's. One k-point can split bonds that should be equal, by as much as 6% for a soft centre in a narrow gap, and so a splitting of that size doesn't show a real distortion. A guest's move off its site may be false too. Orbitals are Kohn–Sham ones at the supercell's one k-point, which misses the band edges, and count from that functional's own valence-band top with no correction for the cell's charge, so they aren't transition levels. The nearest atoms needn't all be bonded.", "host_band_edges_on_r²SCAN's_structure_with_the_mean_potentials_aligned": {"r²SCAN": {"valence_band_top_eV": 0.0, "conduction_band_bottom_eV": 1.06}, "HSE06": {"valence_band_top_eV": -0.17, "conduction_band_bottom_eV": 1.31}}, "host_static_permittivity_in_r²SCAN_principal_values": [13.1, 13.1, 13.1], "r²SCAN": {"moments_and_shares": "within VASP's atomic spheres", "nearest_atoms_of_the_replaced_atom_Å": {"As": [2.45, 2.46, 2.46, 2.46]}, "by_charge": {"+1": {"nearest_atoms_Å": {"As": [2.48, 2.48, 2.48, 2.48]}, "guest_off_its_site_Å": 0.06, "largest_move_of_a_host_atom_Å": 0.05, "the_cell's_moment_μB": 2, "moment_on_the_guest_μB": 1.69, "highest_filled_orbital": {"eV": -0.29, "percent_on_the_guest": 13}, "lowest_empty_orbital": {"eV": 0.91, "percent_on_the_guest": 53}}, "0": {"is_settled": false, "nearest_atoms_Å": {"As": [2.49, 2.49, 2.49, 2.52]}, "guest_off_its_site_Å": 0.05, "largest_move_of_a_host_atom_Å": 0.12, "the_cell's_moment_μB": 3, "moment_on_the_guest_μB": 2.2, "highest_filled_orbital": {"eV": 0.65, "percent_on_the_guest": 53}, "lowest_empty_orbital": {"eV": 1.39, "percent_on_the_guest": 65}}, "-1": {"nearest_atoms_Å": {"As": [2.43, 2.43, 2.43, 2.46]}, "guest_off_its_site_Å": 0.0, "largest_move_of_a_host_atom_Å": 0.02, "the_cell's_moment_μB": 0, "highest_filled_orbital": {"percent_on_the_guest": 70}, "lowest_empty_orbital": {"eV": 1.51, "percent_on_the_guest": 26}}}}, "HSE06": {"moments_and_shares": "Hirshfeld's and Voronoi's, in our DFT code", "nearest_atoms_of_the_replaced_atom_Å": {"As": [2.45, 2.46, 2.46, 2.46]}, "by_charge": {"+1": {"nearest_atoms_Å": {"As": [2.46, 2.46, 2.46, 2.47]}, "guest_off_its_site_Å": 0.07, "largest_move_of_a_host_atom_Å": 0.05, "the_cell's_moment_μB": 2, "moment_on_the_guest_μB": 1.72, "highest_filled_orbital": {"eV": -0.35, "percent_on_the_guest": 4}, "lowest_empty_orbital": {"eV": 1.27, "percent_on_the_guest": 37}}, "0": {"nearest_atoms_Å": {"As": [2.48, 2.48, 2.48, 2.52]}, "guest_off_its_site_Å": 0.06, "largest_move_of_a_host_atom_Å": 0.13, "the_cell's_moment_μB": 3, "moment_on_the_guest_μB": 2.32, "highest_filled_orbital": {"eV": 0.5, "percent_on_the_guest": 37}, "lowest_empty_orbital": {"eV": 1.75, "percent_on_the_guest": 37}}, "-1": {"nearest_atoms_Å": {"As": [2.42, 2.43, 2.43, 2.44]}, "guest_off_its_site_Å": 0.02, "largest_move_of_a_host_atom_Å": 0.04, "the_cell's_moment_μB": 0, "highest_filled_orbital": {"eV": 0.67, "percent_on_the_guest": 54}, "lowest_empty_orbital": {"eV": 1.92, "percent_on_the_guest": 16}}}}, "DD-RSH-CAM": {"moments_and_shares": "Hirshfeld's and Voronoi's, in our DFT code", "nearest_atoms_of_the_replaced_atom_Å": {"As": [2.46, 2.46, 2.46, 2.46]}, "by_charge": {"+1": {"nearest_atoms_Å": {"As": [2.45, 2.45, 2.45, 2.46]}, "guest_off_its_site_Å": 0.07, "largest_move_of_a_host_atom_Å": 0.07, "the_cell's_moment_μB": 2, "moment_on_the_guest_μB": 1.78, "highest_filled_orbital": {"eV": -0.35, "percent_on_the_guest": 3}, "lowest_empty_orbital": {"eV": 1.34, "percent_on_the_guest": 37}}, "0": {"nearest_atoms_Å": {"As": [2.48, 2.48, 2.48, 2.51]}, "guest_off_its_site_Å": 0.07, "largest_move_of_a_host_atom_Å": 0.13, "the_cell's_moment_μB": 3, "moment_on_the_guest_μB": 2.38, "highest_filled_orbital": {"eV": 0.45, "percent_on_the_guest": 35}, "lowest_empty_orbital": {"eV": 1.81, "percent_on_the_guest": 36}}, "-1": {"nearest_atoms_Å": {"As": [2.42, 2.42, 2.42, 2.43]}, "guest_off_its_site_Å": 0.02, "largest_move_of_a_host_atom_Å": 0.05, "the_cell's_moment_μB": 0, "highest_filled_orbital": {"eV": 0.61, "percent_on_the_guest": 53}, "lowest_empty_orbital": {"eV": 2.03, "percent_on_the_guest": 18}}}}}, "structure": {"host": {"relaxed_in": "r²SCAN", "relaxed_by": "our DFT code", "cell": {"a": 11.34}, "sites": [["Ga", "4a", 0, 0, 0], ["Ga", "24g", 0.0002, 0.25, 0.25], ["Al", "4b", 0.5, 0.5, 0.5], ["As", "16e", 0.3751, 0.3751, 0.3751], ["As", "16e", 0.875, 0.875, 0.875]], "starting_structure": "an ordered model of a disordered alloy, made by putting other elements into a structure from the Materials Project or the Crystallography Open Database and relaxing it with the learned potential PET-OMat"}, "defect_in_r²SCAN": {"supercell_vectors_Å": [[0.0, 11.34, 0.0], [-11.34, 0.0, 0.0], [0.0, 0.0, 11.34]], "the_16_nearest_atoms_from_the_guest_by_charge_Å": {"+1": [["As", -1.4, -1.4, -1.49], ["As", -1.4, 1.49, 1.4], ["As", 1.49, -1.4, 1.4], ["As", 1.43, 1.43, -1.43], ["Ga", -2.82, -2.82, -0.01], ["Ga", -2.82, 0.02, 2.83], ["Ga", 0.02, -2.82, 2.83], ["Ga", 0.07, -2.82, -2.89], ["Ga", -2.82, 0.07, -2.89], ["Ga", -2.82, 2.89, -0.07], ["Ga", 2.89, -2.82, -0.07], ["Ga", 0.07, 2.89, 2.82], ["Ga", 2.89, 0.07, 2.82], ["Ga", 0.01, 2.88, -2.88], ["Ga", 2.89, 0.01, -2.88], ["Ga", 2.88, 2.88, -0.01]], "0, not settled": [["As", -1.47, -1.47, -1.37], ["As", -1.47, 1.36, 1.47], ["As", 1.36, -1.47, 1.47], ["As", 1.45, 1.45, -1.46], ["Ga", 2.83, 2.83, 0.03], ["Ga", 2.83, -0.03, -2.84], ["Ga", -0.03, 2.83, -2.84], ["Ga", -2.87, 2.81, 0.02], ["Ga", 2.81, -2.87, 0.02], ["Ga", -0.01, 2.81, 2.87], ["Ga", -0.02, -2.87, -2.81], ["Ga", -2.87, -0.02, -2.81], ["Ga", 2.81, -0.02, 2.87], ["Ga", -2.89, -0.04, 2.89], ["Ga", -0.04, -2.89, 2.89], ["Ga", -2.89, -2.89, 0.04]], "-1": [["As", -1.41, -1.41, -1.4], ["As", -1.4, 1.4, 1.4], ["As", 1.4, -1.4, 1.4], ["As", 1.42, 1.42, -1.42], ["Ga", 0.0, -2.84, -2.83], ["Ga", -2.84, 0.0, -2.83], ["Ga", 2.83, -2.84, 0.0], ["Ga", 0.0, 2.83, 2.84], ["Ga", 2.83, 0.0, 2.84], ["Ga", -2.84, 2.83, 0.0], ["Ga", -2.84, 0.01, 2.83], ["Ga", 0.01, -2.84, 2.84], ["Ga", -2.84, -2.84, -0.01], ["Ga", 2.84, 0.01, -2.84], ["Ga", 0.01, 2.84, -2.85], ["Ga", 2.85, 2.85, -0.01]]}}}, "notes": {"on all the methods": ["Charges from +3 to −3 were calculated, in a supercell of 64 atoms whose images lie 11.3 Å apart. There, at one mean-value k-point, away from Γ, VASP relaxed 74 defect structures with PBEsol, and then, with r²SCAN, the best at each charge that the defect held. A relaxation stops, often at its first step in the second functional, once it is predicted to gain under 4 meV more in the first or 8 meV in the second (16 after its first step), and that gain is counted. One that runs out of steps may have up to 50 meV left. The size correction (after Kumagai and Oba) uses a static permittivity of 13.1. Of the structures in PBEsol, 12 began from random distortions on the reported site, at charges of +1, 0 and −1. Where PBEsol left other forms near the best there, the lowest few were relaxed in r²SCAN too. That stage found no clearly lower state that is counted. Each of two sites of Ga had its own search through the charges. The numbers here are for the site Ga1, on which the defect costs least in r²SCAN, to within 0.05 eV, at a charge of 0.", "The levels on the other site are only for information, and are from r²SCAN's energies in the first supercell, counted from HSE06's valence-band top.", "Only the nearest neighbours are listed, so longer bonds may be left out.", "An element's sites are numbered in the order in which the structure lists them.", "Every value leaves out spin–orbit coupling, which in r²SCAN narrows the host's gap by 0.10 eV (10%).", "The host was relaxed with its symmetry kept. On a coarser k-mesh that both codes took, VASP's gap with the supercell's PAW files differs from our DFT code's in HSE06 by −0.015 eV (−1.0%), and in DD-RSH-CAM by −0.066 eV (−3.8%). The conduction-band bottom is set by our DFT code's gap, so depths below it from VASP's cells would change by as much against VASP's own.", "DD-RSH-CAM's share of exact exchange comes from the electronic permittivity in r²SCAN, and wasn't made self-consistent. Fitted to the screening in the random-phase approximation on r²SCAN's bands, its inverse range is 1.20 Å⁻¹.", "The search can still miss a lower structure. In 91 settled defects of a random sample, twelve further random starting structures at each charge that they held lowered the least energy at some Fermi level by over 0.1 eV in 11, in r²SCAN's first supercell. The median of those falls was 0.4 eV (17% of the gap), and the largest 1.9 eV. Counting unstable charges too, 27 of 424 states fell by over 0.1 eV. This record's values include no such further random structures.", "To scale any error here, 0.1 eV is 6.7% of this crystal's gap in HSE06. The tests and other runs of ours that the methods' notes cite mostly used earlier builds of the programs."], "on r²SCAN": ["Aligned by the mean electrostatic potential, HSE06's valence-band top lies 0.17 eV below r²SCAN's, and its conduction-band bottom 0.25 eV above r²SCAN's, whose gap is 1.06 eV with the supercell's settings. Unless it is said below, a deep level stays put while those edges move, so its depth changes by that edge's shift.", "With r²SCAN, VASP also relaxed the states that are stable or nearly so in a larger supercell, of 128 atoms whose images lie 16.0 Å apart, and corrected them likewise. That changed their energies by +0.03 eV at +1, +0.21 eV at 0 and +0.02 eV at −1. In that cell they and the perfect crystal were last relaxed with four k-points in place of one, which by itself changed their energies by up to 0.12 eV. The results include those changes, while the structures and the relaxation that follows a capture are the first cell's. Any other charge takes the change of the nearest one that was repeated. Counting from the valence-band top, the first cell alone gave (+1/0) at 0.84 eV; (0/−1) at 1.29 eV. A still larger cell might move (+1/0) and (0/−1) by up to as much again, either way.", "At a charge of +1, with two unpaired electrons and 81% of the atoms' spin on one Mo, it has 4 As at 2.48 Å, where Ga had 4 As at 2.46 Å. At a charge of 0, with three unpaired electrons and 81% of the atoms' spin on one Mo, it has 4 As at 2.49 to 2.52 Å, where Ga had 4 As at 2.46 Å. At a charge of −1, it has 4 As at 2.43 to 2.46 Å, where Ga had 4 As at 2.46 Å.", "These energies put the crystal 2 meV per atom above its competing phases of other formulas, which is within the functional's error, so it is taken as level with them, which narrows the chemical potentials' range or fixes them.", "The atoms then move, by 2.2 amu^½ Å in mass-weighted distance, and give 0.13 eV to phonons, so the emission peaks at 0.89 eV. By the forces that set off that motion, the phonons' mean energy is 22 meV, and so the Huang–Rhys factor is 6.0. That makes the band 0.13 eV wide at half its height in the cold, and 0.20 eV at 300 K. The two states' parabolas cross 1.5 eV up, which is the classical barrier to capture without light. Any error in HSE06's gap passes into these energies. Stiff modes rule the phonons' mean energy, so the Huang–Rhys factor is a lower bound. This isn't the light of a transition within Mo's own d or f shells, which wasn't calculated. In our tests of an earlier version of this method in GaN, emission peaks were 0.15 to 0.9 eV too low, or 4 to 26% of its gap.", "Where Mo has a partly filled d or f shell, its levels are less sure, since r²SCAN misplaces such a shell. The spin isn't settled, since in the first supercell, with one unpaired electron the charge of 0 lies only about 0.06 eV higher than with three.", "With the Fermi level at the valence-band top, the formation energy is 8.02 eV at a charge of −3. By these runs that charge is never stable, and in a larger cell the defect may not keep it.", "At a charge of −2, where it isn't stable, the last carriers may be the band's own, which only so small a cell holds near the defect. The charge 0 is stable by only 0.04 eV, which is within this method's error, so it may not be stable at all.", "The chemical potentials rest on energies at 0 K in r²SCAN, by our DFT code, of the elements, the host and any competing phases, each relaxed within its symmetry and searched for lower magnetic states in small cells. Those phases were picked from lists of known and predicted crystals by earlier calculations and learned potentials' estimates, so one may have been missed. Unmeasured cells that seem to be only the host with a little of the guest weren't counted."], "on HSE06": ["Our DFT code then relaxed the perfect cell and eight of the defect's structures in HSE06, on the same lattice. The perfect cell's atoms hardly moved. The valence-band top and the gap of 1.48 eV are HSE06's by our DFT code for the crystal's own cell, whose atoms were relaxed likewise, but on a k-mesh and with its symmetry kept. That hardly changed the gap.", "At each structure's end our DFT code searched for a lower electronic state, with the net spin free. The atoms were held in that search, so it can miss a state that is lower only once they have moved. For the states that count it found none more than 0.03 eV lower.", "With r²SCAN, VASP also relaxed the states that are stable or nearly so in a larger supercell, of 128 atoms whose images lie 16.0 Å apart, and corrected them likewise. That changed their energies by +0.03 eV at +1, +0.21 eV at 0 and +0.02 eV at −1. In that cell they and the perfect crystal were last relaxed with four k-points in place of one, which by itself changed their energies by up to 0.12 eV. HSE06 wasn't run in that cell, and its energies at those charges are given the same changes. A still larger cell might move a level by up to as much again, either way. Any other charge takes the change of the nearest one that was repeated.", "As the Fermi level rises through the gap, the defect's charge goes from +1 to 0, then −1. (+1/0) lies 0.95 eV above the valence-band top and 0.53 eV below the conduction-band bottom. (0/−1) lies 1.19 eV above the valence-band top and 0.29 eV below the conduction-band bottom.", "At a charge of +1, with two unpaired electrons and 83% of the atoms' spin on one Mo, it has 4 As at 2.46 Å, where Ga had 4 As at 2.46 Å. At a charge of 0, with three unpaired electrons and 77% of the atoms' spin on one Mo, it has 4 As at 2.48 to 2.52 Å, where Ga had 4 As at 2.46 Å. At a charge of −1, it has 4 As at 2.43 Å, where Ga had 4 As at 2.46 Å.", "The defect's own relaxation in HSE06 gained 0.02 eV at +3, 0.00 eV at +1, 0.01 eV at 0, 0.01 eV at −1, 0.01 eV at −2 and 0.02 eV at −3.", "At a charge of 0 the defect can capture a hole from the valence-band top, which frees 0.95 eV. The atoms then move, by 2.6 amu^½ Å in mass-weighted distance, and give 0.17 eV to phonons, so the emission peaks at 0.78 eV. By the forces that set off that motion, the phonons' mean energy is 22 meV, and so the Huang–Rhys factor is 7.6. That makes the band 0.14 eV wide at half its height in the cold, and 0.23 eV at 300 K. The two states' parabolas cross 0.91 eV up, which is the classical barrier to capture without light. Any error in HSE06's gap passes into these energies. Stiff modes rule the phonons' mean energy, so the Huang–Rhys factor is a lower bound. This isn't the light of a transition within Mo's own d or f shells, which wasn't calculated. This hybrid's light, as it's calculated here, wasn't checked against measurement.", "Where Mo has a partly filled d or f shell, its levels are less sure, since its starting structures and spins come from semilocal functionals, and a hybrid too can misplace such a shell."], "on DD-RSH-CAM": ["Our DFT code then relaxed the perfect cell and eight of the defect's structures in DD-RSH-CAM, on the same lattice. The perfect cell's atoms moved by up to 0.01 Å, which gained 0.00 eV, and the defect's structures were given the same moves beforehand. The valence-band top and the gap of 1.71 eV are DD-RSH-CAM's by our DFT code for the crystal's own cell, whose atoms were relaxed likewise, but on a k-mesh and with its symmetry kept. That hardly changed the gap. DD-RSH-CAM's share of exact exchange falls from 100% at short range to 9% at long range, which is the inverse of the crystal's electronic permittivity, and is half way between at 0.4 Å.", "At each structure's end our DFT code searched for a lower electronic state, with the net spin free. The atoms were held in that search, so it can miss a state that is lower only once they have moved. At a charge of +3 it found a state 0.06 eV lower, with a net moment of 0.0 μB, which isn't counted, since a carrier is in a band or a wide orbital there, which gains too much by exchange with itself in so small a cell.", "With r²SCAN, VASP also relaxed the states that are stable or nearly so in a larger supercell, of 128 atoms whose images lie 16.0 Å apart, and corrected them likewise. That changed their energies by +0.03 eV at +1, +0.21 eV at 0 and +0.02 eV at −1. In that cell they and the perfect crystal were last relaxed with four k-points in place of one, which by itself changed their energies by up to 0.12 eV. DD-RSH-CAM wasn't run in that cell, and its energies at those charges are given the same changes. A still larger cell might move a level by up to as much again, either way. Any other charge takes the change of the nearest one that was repeated.", "That puts (+1/0) 0.47 eV and (0/−1) 0.38 eV below HSE06's conduction-band bottom.", "At a charge of +1, with two unpaired electrons and 86% of the atoms' spin on one Mo, it has 4 As at 2.46 Å, where Ga had 4 As at 2.46 Å. At a charge of 0, with three unpaired electrons and 78% of the atoms' spin on one Mo, it has 4 As at 2.48 to 2.51 Å, where Ga had 4 As at 2.46 Å. At a charge of −1, it has 4 As at 2.42 Å, where Ga had 4 As at 2.46 Å.", "The defect's own relaxation in DD-RSH-CAM gained 0.03 eV at +3, 0.01 eV at +1, 0.01 eV at 0, 0.01 eV at −1, 0.02 eV at −2 and 0.04 eV at −3.", "At a charge of 0 the defect can capture a hole from the valence-band top, which frees 0.97 eV. The atoms then move, by 2.8 amu^½ Å in mass-weighted distance, and give 0.19 eV to phonons, so the emission peaks at 0.78 eV. By the forces that set off that motion, the phonons' mean energy is 22 meV, and so the Huang–Rhys factor is 8.3. That makes the band 0.15 eV wide at half its height in the cold, and 0.24 eV at 300 K. The two states' parabolas cross 0.83 eV up, which is the classical barrier to capture without light. Any error in DD-RSH-CAM's gap passes into these energies. Stiff modes rule the phonons' mean energy, so the Huang–Rhys factor is a lower bound. This isn't the light of a transition within Mo's own d or f shells, which wasn't calculated. This hybrid's light, as it's calculated here, wasn't checked against measurement.", "Where Mo has a partly filled d or f shell, its levels are less sure, since its starting structures and spins come from semilocal functionals, and a hybrid too can misplace such a shell."]}, "run_times": ["HSE06 single point, with a search for lower states, in our DFT code, 2 runs (64 atoms): 180 to 523 s each on 8 vCPUs (AMD EPYC, Intel Xeon).", "HSE06 relaxation, with a search for lower states, in our DFT code, 10 runs (64 atoms): 117 to 2,568 s each on 8 vCPUs (AMD EPYC, Intel Xeon).", "HSE06 band edges of the host in our DFT code, 2 runs (16 atoms): 17 to 40 s each on 16 vCPUs (AMD EPYC, Intel Xeon).", "HSE06 relaxation of the host's own cell in our DFT code (16 atoms): 37 s on 16 vCPUs (Intel Xeon).", "DD-RSH-CAM single point, with a search for lower states, in our DFT code, 2 runs (64 atoms): 259 to 499 s each on 8 vCPUs (AMD EPYC, Intel Xeon).", "DD-RSH-CAM relaxation, with a search for lower states, in our DFT code, 10 runs (64 atoms): 169 to 3,082 s each on 8 vCPUs (AMD EPYC, Intel Xeon).", "DD-RSH-CAM band edges of the host in our DFT code (16 atoms): 20 s on 16 vCPUs (AMD EPYC).", "DD-RSH-CAM relaxation of the host's own cell in our DFT code (16 atoms): 61 s on 8 vCPUs (AMD EPYC).", "DD-RSH-CAM band edges of the host in our DFT code (16 atoms): 48 s on 8 vCPUs (AMD EPYC).", "HSE06 single point of a reference in our DFT code, 2 runs (1 to 4 atoms): 11 to 23 s each on 8 vCPUs (AMD EPYC).", "r²SCAN single point, with a search for lower states, in our DFT code, 4 runs (64 atoms): 46 to 480 s each on 8 vCPUs (AMD EPYC).", "r²SCAN single point of a reference in our DFT code, 2 runs (1 to 4 atoms): 4 s each on 8 vCPUs (AMD EPYC)."]}